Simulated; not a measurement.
{"formula": "PbCuScSeS2", "space_group": "Cmcm", "property": "band gap", "method": {"name": "HSE06, without phonons or spin–orbit coupling, but for the values that name the coupling", "program": "dft", "known_error": "In our tests on 56 compounds of Tl, Pb or Bi, HSE06 without spin–orbit coupling missed the measured gap by 0.5 eV on average, and was usually too wide."}, "notes": ["HSE06's band edges were sought on its k-mesh, at points where the ground state's bands lie at or near their edges, and where its own levels pointed to a narrower gap. So a place that symmetry doesn't fix is usually taken from those bands, and is only rough.", "The change that spin–orbit coupling makes to the gap is from HSE06 made self-consistent with it.", "In our tests on 16 gaps under 4 eV, HSE06 with the coupling was 0.2 eV narrower than measured on average, and it can be 1 eV narrower in an ionic crystal.", "Coordinates of k are in the reciprocal axes of the conventional cell."], "values": {"band_gap_eV": 1.52, "gap_type": "indirect", "valence_top_at": "zone-boundary point k = (0, 1, 0)", "conduction_bottom_at": "near k = (0.38, 1, 0)", "least_direct_gap_eV": 2.02, "least_direct_gap_at": "zone-boundary point k = (0, 1, 0)", "band_gap_with_spin_orbit_eV": 1.25, "least_direct_gap_with_spin_orbit_eV": 1.89}, "structure": {"cell": {"a": 3.835, "b": 13.128, "c": 10.079}, "sites": [["Pb", "4c", 0, 0.2353, 0.25], ["Cu", "4c", 0, 0.5355, 0.25], ["Sc", "4a", 0, 0, 0], ["Se", "4c", 0, 0.9183, 0.25], ["S", "8f", 0, 0.3714, 0.5595]], "relaxed_in": "r²SCAN", "starting_structure": "a calculated one from the Open Quantum Materials Database"}, "ground_state": {"method": "r²SCAN", "program": "dft", "energy_above_hull_meV_per_atom": 64, "band_gap_eV": 0.98, "band_gap_with_spin_orbit_eV": 0.76, "magnetic_order": "none"}, "run_times": {"this_property": ["HSE06 single point with band energies, 2 runs (12 atoms): 15 s (20 k-points, bands at 1 k-point) and 59 s (81 k-points, bands at 7 k-points) on 16 vCPUs (Intel Xeon).", "HSE06+SOC single point with band energies (12 atoms, 20 k-points, bands at 1 k-point): 68 s on 16 vCPUs (Intel Xeon).", "Together these used 38 vCPU-minutes."]}}